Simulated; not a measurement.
{"formula": "Y3Rh2AuZn3", "space_group": "P-62m", "property": "Mössbauer parameters", "of": {"nucleus": "197Au"}, "method": {"name": "r²SCAN", "program": "dft", "known_error": "Those of linear gold(I) were 11 to 38% too small, and those of square-planar gold(III) up to 1.9 mm/s off, most of all where the measured one is near zero."}, "notes": ["Spin–orbit coupling is left out, which can move the gradients at and beside Au. In our tests it moved some heavy elements' by next to nothing, and Bi's in Bi₂Se₃ by over half.", "The line was fitted to shifts from −1.47 to +2.45 mm/s, so one outside that range may be further off."], "values": {"sites": {"Au": {"isomer_shift_mm_per_s": null, "quadrupole_splitting_mm_per_s": 1.38, "Vzz_1e21_V_per_m2": 13.0, "asymmetry": 0, "Vzz_axis": "along c"}}}, "structure": {"cell": {"a": 7.248, "c": 3.828}, "sites": [["Y", "3f", 0.4101, 0, 0], ["Rh", "2d", "1/3", "2/3", 0.5], ["Au", "1a", 0, 0, 0], ["Zn", "3g", 0.7367, 0, 0.5]], "relaxed_in": "r²SCAN", "starting_structure": "a calculated one from the Open Quantum Materials Database"}, "ground_state": {"method": "r²SCAN", "program": "dft", "energy_above_hull_meV_per_atom": 19, "magnetic_order": "none"}, "notes_on_the_results": {"notes": ["The parameters are for atoms at rest. Velocities are for the γ ray of 77.3 keV. The splitting has the sign of eQVzz, for the ground level's tabulated quadrupole moment Q of +547 mb (Stone, IAEA, INDC(NDS)-0833, 2021).", "At Au the isomer shift comes out as +5.84 mm/s.", "At Au, a coarser mesh of k-points changes the quadrupole splitting by 0.07 mm/s.", "By Löwdin's projections in the DFT code, Au's d orbitals hold 9.68 electrons, and dxy + dx²−y² − (dxz + dyz)/2 − dz² is −0.03, with z along the axis of Vzz. These counts move charge from anions to cations, so they compare only between sites with like neighbours, and to about 0.03 electron. A positive imbalance makes Vzz more positive, but uneven p orbitals, which aren't counted, often outweigh it.", "The isomer shift is against a source in Pt, from the density at the nucleus by a straight line that is fitted to the measured shifts of 12 sites. It misses those by nearly a fifth of their range, so the shift isn't given as a value."]}, "run_times": {"this_property": ["r²SCAN single point with electric field gradients (9 atoms, 3,024 k-points): 1.8 min on 4 vCPUs (Intel Xeon).", "r²SCAN single point with electric field gradients on a coarser k-mesh as a check (9 atoms, 1,377 k-points): 74 s on 4 vCPUs (Intel Xeon).", "r²SCAN single point (9 atoms, 637 k-points): 28 s on 4 vCPUs (AMD EPYC).", "Together these used 14 vCPU-minutes."]}}